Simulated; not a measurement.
{"formula": "Ba6SbB3S12", "space_group": "P2_1/c", "property": "relaxed structure and ground state", "method": {"name": "r²SCANh", "program": "dft", "in_general": "The crystal is relaxed with density functional theory in a plane-wave PAW code, using r²SCANh, a hybrid of r²SCAN with a tenth of exact exchange, with spin. DFT starts from a learned potential's guess (PET-MAD or PET-OMat) where that lies near the starting structure, and from the starting structure too where the guess goes far. A few collinear magnetic orders are tried wherever a moment survives, and the relaxation keeps the starting symmetry unless such an order lowers it. All this is at 0 K, for perfectly ordered crystals, without zero-point energy, spin–orbit coupling, a Hubbard U or long-range dispersion forces. Here r²SCAN relaxes each crystal first and searches its magnetic orders. r²SCANh then relaxes it again on a coarser k-mesh, and its energy is corrected to the usual mesh by the change that r²SCAN shows between the two. That leaves an error of about 2 meV per atom in an insulator, and up to 20 in a metal. Where both functionals give a crystal no moments and a gap of over 0.15 eV, and r²SCAN shows that the coarser mesh displaces its structure, that is corrected in the same way."}, "values": {"volume_Å3_per_atom": 26.01, "density_g_per_cm3": 3.95, "formation_energy_eV_per_atom": -1.672, "band_gap_eV": 3.43, "least_direct_gap_eV": 3.44, "magnetic_order": "none"}, "structure": {"cell": {"a": 12.976, "b": 21.213, "c": 8.499, "beta": 101.89}, "sites": [["Ba", "4e", 0.0125, 0.1579, 0.3694], ["Ba", "4e", 0.1096, 0.6318, 0.6607], ["Ba", "4e", 0.2636, 0.0822, 0.0569], ["Ba", "4e", 0.2683, 0.012, 0.5509], ["Ba", "4e", 0.3674, 0.6379, 0.405], ["Ba", "4e", 0.4873, 0.6663, 0.9694], ["Sb", "4e", 0.2593, 0.2456, 0.2351], ["B", "4e", 0.0562, 0.006, 0.7677], ["B", "4e", 0.2386, 0.7209, 0.027], ["B", "4e", 0.4717, 0.5308, 0.7338], ["S", "4e", 0.0786, 0.0182, 0.2405], ["S", "4e", 0.0917, 0.0846, 0.7092], ["S", "4e", 0.1094, 0.2045, 0.0387], ["S", "4e", 0.1391, 0.7355, 0.3924], ["S", "4e", 0.1634, 0.5481, 0.3454], ["S", "4e", 0.2283, 0.6357, 0.0314], ["S", "4e", 0.2629, 0.1521, 0.4117], ["S", "4e", 0.3374, 0.5557, 0.7305], ["S", "4e", 0.3497, 0.7413, 0.6576], ["S", "4e", 0.4063, 0.2062, 0.1246], ["S", "4e", 0.4347, 0.4122, 0.3136], ["S", "4e", 0.4922, 0.5495, 0.2063]], "relaxed_in": "r²SCANh", "starting_structure": "a measured one from the Crystallography Open Database", "before_relaxation": {"space_group": "P2_1/c", "cell": {"a": 12.925, "b": 21.139, "c": 8.419, "beta": 101.74}, "sites": [["Ba", "4e", 0.0126, 0.159, 0.3737], ["Ba", "4e", 0.1091, 0.6313, 0.6559], ["Ba", "4e", 0.2638, 0.0829, 0.0563], ["Ba", "4e", 0.2687, 0.0124, 0.5466], ["Ba", "4e", 0.3694, 0.6373, 0.403], ["Ba", "4e", 0.4865, 0.667, 0.9672], ["Sb", "4e", 0.2602, 0.2471, 0.2368], ["B", "4e", 0.0562, 0.0051, 0.7679], ["B", "4e", 0.2359, 0.7206, 0.0245], ["B", "4e", 0.4715, 0.5309, 0.734], ["S", "4e", 0.0785, 0.0196, 0.2357], ["S", "4e", 0.0914, 0.0843, 0.7092], ["S", "4e", 0.1116, 0.2049, 0.0375], ["S", "4e", 0.1332, 0.7378, 0.3924], ["S", "4e", 0.1647, 0.5492, 0.3426], ["S", "4e", 0.2311, 0.6351, 0.0287], ["S", "4e", 0.2633, 0.1532, 0.4149], ["S", "4e", 0.3364, 0.5559, 0.7263], ["S", "4e", 0.3461, 0.7396, 0.6566], ["S", "4e", 0.4083, 0.2063, 0.1268], ["S", "4e", 0.4335, 0.4127, 0.3144], ["S", "4e", 0.4939, 0.5497, 0.2012]]}}, "measured": ["The calculation began from the structure of COD 4342932 (Li et al., Inorganic Chemistry, 2015, doi:10.1021/acs.inorgchem.5b00189)."], "notes_on_the_results": {"notes": ["Relaxed Ba₆SbB₃S₁₂: space group P2_1/c, 88 atoms in the primitive cell, 26.01 Å³ per atom, 3.95 g/cm³", "Neighbours: Ba1 has 9 S at 3.12 to 3.84 Å. Ba2 has 9 S (8 at 3.20 to 3.41 and 1 at 3.89 Å) [1 more S at 4.47 Å]. Ba3 and Ba6 have 9 S at 3.18 to 3.57 Å. Ba4 has 8 S at 3.17 to 3.36 Å. Ba5 has 9 S at 3.11 to 3.60 Å. Sb has 3 S (1 at 2.44, 1 at 2.45 and 1 at 2.48 Å) [SbS₃ trigonal pyramid]. B1, B2 and B3 have 3 S at 1.80 to 1.83 Å. S1, S2, S11 and S12 have 1 B at 1.81 to 1.83 Å and 4 Ba at 3.18 to 3.46 Å. S3, S7 and S10 have 1 Sb at 2.44 to 2.48 Å and 4 Ba at 3.19 to 3.54 Å. S4, S5, S6 and S8 have 1 B at 1.80 to 1.82 Å and 5 Ba at 3.12 to 3.84 Å. S9 has 1 B at 1.82 Å and 5 Ba (4 at 3.11 to 3.29 and 1 at 3.89 Å). The shortest Ba–B distance is 3.48 Å and Ba–Sb 3.79 Å.", "Formation energy: −1.672 eV per atom, from bcc Ba (space group Im-3m), rhombohedral Sb (space group R-3m), α-rhombohedral B (space group R-3m) and orthorhombic S₈ (space group Fddd).", "Magnetism: no moments.", "r²SCAN had relaxed the crystal to 26.06 Å³ per atom.", "Band gap (r²SCANh): 3.43 eV, indirect, from a point near k = (0.21, 0, −0.29) to a point near k = (0.06, 0, −0.12). At their nearest, the two edges' k-points lie 0.13 Å⁻¹ apart. The least direct gap is 3.44 eV, at a point near k = (0.17, 0, −0.12). On this structure r²SCAN's gap is 2.86 eV, and direct. Here k is in the reciprocal axes of the conventional cell."]}, "run_times": {"this_calculation": ["The learned potential PET-MAD, first guess at the structure, which DFT may not use (88 atoms): 20 s on 4 vCPUs (AMD EPYC).", "r²SCAN single point, 4 runs (88 atoms): from 14 s (4 k-points) to 60 s (24 k-points) on 16 vCPUs, summing to 2.9 min.", "r²SCAN relaxation (88 atoms, 6 k-points, 5 steps): 31 s on 16 vCPUs (AMD EPYC).", "r²SCANh relaxation (88 atoms, 4 k-points, 7 steps): 4.1 min on 32 vCPUs (AMD EPYC).", "r²SCAN single point with band energies, 3 runs (88 atoms, 6 k-points): from 72 s (bands at 11 k-points) to 2.0 min (bands at 47 k-points) on 16 vCPUs (AMD EPYC), summing to 5.1 min.", "r²SCANh single point with band energies (88 atoms, 3 k-points, bands at 3 k-points): 4.8 min on 32 vCPUs (AMD EPYC).", "Together these used 7.0 vCPU-hours."]}}